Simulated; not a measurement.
{"fragment": "cyclo[CCHCHCHCH]", "formula": "C5H4", "covered_by": "I*, 3 in the cell, or 3.0 a nm²", "face": "Rh(111)", "about": "Part of a network of reactions for the thermal atomic layer deposition of Rh on itself. The slab was cut from the crystal at rev-vdW-DF2's lattice (a = 3.811 Å), and is 6.6 Å thick, with its lowest 50% of atoms held. In rev-vdW-DF2's tests of this slab with Cl, CO and an adatom, a finer k-mesh than the energies' moved an energy of adsorption by up to 0.01 eV (0.6%), a wider cell (where the site was the same) by 0.04 eV (2.1%), and more held layers by 0.06 eV (3.0%), where the percentages are of those energies' mean size. The clean slab has no moment in rev-vdW-DF2, but r²SCAN+rVV10 has a magnetic state that is 3 meV an atom lower, which isn't used.", "method": "Plane-wave PAW DFT in our DFT code. rev-vdW-DF2 made the structures and vibrations, from starts that learned potentials proposed, and r²SCAN+rVV10, optB88-vdW and RPBE are single points on those structures. optB88-vdW is close kin to rev-vdW-DF2, so their agreement shows little. RPBE has no dispersion, so it binds large fragments too weakly, to the slab and to each other. A star marks what is adsorbed. Energies are electronic, with no zero-point energy unless they say so. PET-MAD ran with D3 dispersion. The slab is Rh64, with its lowest 32 atoms held, in a cell of 1.01 nm² by 22.5 Å, with a dipole correction. Its k-mesh is 2×2 shifted for structures and 3×3 shifted for energies, which are extrapolated from a Gaussian smearing of 0.2 eV. Each energy had a search for lower electronic states. rev-vdW-DF2's also tested for a magnet, and the other methods have spin only where it found one. In a bond or a structure the slab's atoms are marked (s) and the layer's (l), and z is from the slab's highest atom under the layer alone. Atoms count as bonded within 1.22 times the sum of their covalent radii plus 0.1 Å, and hollows of different stacking aren't told apart. Wavenumbers are with the slab held still, so by the reduced mass the stretch of a bond to one of its atoms is too low, by up to about half where that atom is much the lighter. The layer is held still too, so the stretch of a heavy atom's bond to one of its light atoms can be several times too low. The layer's copies are spectators, and whatever the equation names is added to them. Every structure has that same count, which stay whole on the slab but are arranged anew, and its energy is taken against the layer alone, as its own search arranged it, which needn't be the lowest way. What is added can squeeze the spectators into the rest of a small cell, which can cost more than on a wide face at this coverage. Only a metal atom that is added, bare or in a complex, may bond to spectators, and not if one of its ligands is their like. Any other bond to one counts as another species, and so as another step. Whether such a layer would form, or last at a process's temperature, isn't tested here.", "the_layer_alone_in_rev-vdW-DF2": {"copies_by_their_bonds": {"I to 3 Rh": 3}}, "known_errors": ["Against 9 binding energies of H, O and small molecules on Ru, Rh and Ir, derived from measurements, the mean absolute error was 0.33 eV (29% of the mean size) in rev-vdW-DF2, 0.49 (43%) in r²SCAN+rVV10, 0.33 (29%) in optB88-vdW and 0.29 (25%) in RPBE. In rev-vdW-DF2, all of them were too strong. RPBE's error is mostly that of NH₃ and two alkanes, which it binds too weakly or not at all. In rev-vdW-DF2, 7 differences between them of over 0.2 eV (0.61 on average) were 25% off, and 100% had the right sign. So rev-vdW-DF2 missed our pass mark (0.2 eV and 25%, with differences under 50% off and 85% right in sign). Trends between faces are barely tested. No measured case had a halogen, a precursor or a large ligand, or was on Mo or a compound.", "That check is of clean faces. Among spectators only two values were checked, water's binding among O on Ru and CO's barrier to burning among O on Rh (with 0.44 of a layer, against the measured 0.5), and the mean absolute error was 0.18 eV (20% of the mean size) in rev-vdW-DF2, 0.33 (37%) in r²SCAN+rVV10, 0.18 (21%) in optB88-vdW and 0.27 (30%) in RPBE. These are too few for a pass.", "A lower arrangement may exist. A fragment that is no step's reactant has seldom had such a start.", "Of 161 random states and tops on covered faces, a search twice as long from another seed found one lower by over 0.1 eV for 29 (18%), by 1.12 eV at most, and only a higher one for 25. It found one for 1 of the 2 that had none.", "In 14 random cases with no spin in the narrower cells, VASP's r²SCAN+rVV10 gave the saddles' heights over their two ends within 0.008 eV of this program's on average (1.0% of their mean size), and 0.04 eV at worst."], "search": "The learned potential PET-MAD relaxed 56 starts, and then 32 changes to the lowest. Some were set aside, as it bonded to a spectator (2 starts). Another learned potential relaxed the lowest again. DFT relaxed 5 of the proposed structures.", "reaction": "5 CH4(g) → cyclo[CCHCHCHCH]* + 8 H2(g)", "its_energy_eV": {"covered": {"rev-vdW-DF2": 4.94, "r²SCAN+rVV10": 5.44, "optB88-vdW": 5.0, "RPBE": 6.95, "range": "2.01 eV, 36% of their mean size (0.50 eV without RPBE)", "signs": "agree"}, "clean": {"rev-vdW-DF2": 4.81, "r²SCAN+rVV10": 5.31, "optB88-vdW": 4.9, "RPBE": 6.66}}, "rise_from_the_clean_face_eV": {"rev-vdW-DF2": 0.14, "r²SCAN+rVV10": 0.13, "optB88-vdW": 0.1, "RPBE": 0.29, "range": "0.19 eV, 115% of their mean size (0.04 eV without RPBE)", "signs": "agree"}, "in_rev-vdW-DF2": {"bonded": "C to 3 Rh; C to 1 Rh (×4)", "bonded_on_the_clean_face": "C to 3 Rh; C to 1 Rh (×4)", "bonds_to_the_slab_Å": {"C1–Rh(s)": [2.06, 2.36, 2.4], "C2–Rh(s)": [2.07], "C4–Rh(s)": [2.28], "C6–Rh(s)": [2.29], "C8–Rh(s)": [2.07]}, "own_bonds_Å": {"C1–C2": 1.48, "C2–H3": 1.09, "C2–C4": 1.48, "C4–H5": 1.09, "C4–C6": 1.43, "C6–H7": 1.09, "C1–C8": 1.48, "C6–C8": 1.48, "C8–H9": 1.09}, "bader_charge_e": -0.33, "bader_charges_e": {"C1": -0.2, "C2": -0.1, "H3": 0.06, "C4": -0.09, "H5": 0.06, "C6": -0.09, "H7": 0.06, "C8": -0.1, "H9": 0.06}, "work_function_eV": {"the_layer_alone": 4.59, "with_it": 4.33}, "wavenumbers_cm-1": "106 169 184 288 358 399 597 620 722 749 758 763 790 860 928 937 976 1026 1077 1207 1210 1282 1344 3059 3068 3087 3099", "to_the_nearest_spectators_Å": ["H3–I(l) 3.39", "H3–I(l) 3.50", "H9–I(l) 3.55"], "structure_Å": "C1 0.00 0.00 1.65; C2 -1.16 0.85 1.98; H3 -2.09 0.47 2.42; C4 -0.67 2.22 2.25; H5 -1.27 2.98 2.75; C6 0.76 2.19 2.25; H7 1.39 2.93 2.74; C8 1.20 0.81 1.97; H9 2.11 0.39 2.41; Rh(s) 1.43 0.83 -0.09; Rh(s) 0.01 -1.45 0.20; Rh(s) -1.36 0.84 -0.08; Rh(s) 0.04 3.09 0.26; I(l) -3.94 -2.35 2.16; I(l) -5.37 1.68 2.18; I(l) 2.69 -3.11 2.19"}, "run_times": ["a search for a fragment's layers with the learned potential PET-MAD (74 atoms): 710 s on 16 vCPUs (AMD EPYC).", "anneals by molecular dynamics, and relaxations with a learned potential, and not DFT (67 atoms): 91 s on one shared H100.", "relaxations with a learned potential, and not DFT, 2 runs (67 to 76 atoms): 1 to 2 s each on one shared H100.", "rev-vdW-DF2 relaxation of a slab in our DFT code, 10 runs (67 to 76 atoms): 32 to 255 s each on 16 vCPUs (AMD EPYC, Intel Xeon).", "rev-vdW-DF2 single point on a slab in our DFT code, with a search for lower electronic states, 3 runs (67 to 76 atoms): 73 to 236 s each on 16 vCPUs (AMD EPYC, Intel Xeon).", "a search for a fragment's poses with the learned potential PET-MAD (73 atoms): 491 s on 16 vCPUs (AMD EPYC).", "a search for a fragment's poses among spectators with the learned potential PET-MAD (76 atoms): 209 s on 16 vCPUs (AMD EPYC).", "r²SCAN+rVV10 single point on a slab in our DFT code, with a search for lower electronic states, 2 runs (67 to 76 atoms): 119 to 126 s each on 16 vCPUs (AMD EPYC).", "optB88-vdW single point on a slab in our DFT code, with a search for lower electronic states, 2 runs (67 to 76 atoms): 34 to 50 s each on 16 vCPUs (AMD EPYC).", "RPBE single point on a slab in our DFT code, with a search for lower electronic states, 2 runs (67 to 76 atoms): 30 to 35 s each on 16 vCPUs (AMD EPYC).", "rev-vdW-DF2 force constants of an adsorbate by finite differences in our DFT code, 2 runs (76 atoms): 398 to 457 s each on 16 vCPUs (AMD EPYC)."]}